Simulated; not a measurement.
{"material": "Ruddlesden–Popper Sr₃Ti₂O₇ with 1 La for Sr and 1 Al for Ti in 2 formula units, in the lowest arrangement found, stress-free", "wanted": "its permittivity, soft modes and gap, as a capacitor's dielectric", "series": ["Ruddlesden–Popper Sr₃Ti₂O₇ with n times 1 La for Sr and 1 Al for Ti, in the lowest arrangement found, stress-free: the share changes", "Ruddlesden–Popper Sr₃Ti₂O₇ with 1 La for Sr and 1 M for Ti in 2 formula units, in the lowest arrangement found, stress-free: M changes", "Ruddlesden–Popper Sr₃Ti₂O₇ with 1 La for Sr in 2 formula units, made neutral, in the lowest arrangement found, stress-free: what makes it neutral changes"], "method": "Plane-wave PAW DFT in VASP 6.6.1 (a patched build, r10), at 0 K and without spin, in a neutral periodic cell, Sr₅LaTi₃AlO₁₄. It has a cutoff of 600 eV, mostly the GW potentials, a correction for Pulay stress, and 16 k-points, moved a quarter of a step off Γ. The learned potential PET-MAD relaxed all 6 distinct arrangements of the added and missing atoms. It then searched for distortions from 190 shaken starts, and PBEsol relaxed its lowest 6 minima and went on from the lowest. The arrangements had two searches, of which the second and longer favoured symmetric ones, and replaced the first only if PBEsol put it 3 meV per formula unit lower. As the cell repeats, its added La and Al atoms form endless rows of sites under 4 Å apart. Each functional relaxed the atoms and the lattice itself, and went on downhill wherever a vibration at Γ was unstable, alone or with a strain, whose stiffness was taken from the learned potential. So only distortions with this cell's period were tried. Force constants are by central differences: along all 69 directions in PBEsol, and along the soft and polar ones (15 in r²SCAN+rVV10 and 13 in the LDA) in the others, with PBEsol's between the rest. Optical permittivities and Born charges are by perturbation theory, which VASP doesn't have for meta-GGAs. So each permittivity that is labelled r²SCAN+rVV10 has that functional's structure and forces, but PBEsol's optical part and Born charges on that structure. For fields of 1 MV/cm, the atoms are relaxed at fixed strain under the field's forces on their zero-field Born charges, with the symmetry that the field leaves. Gaps are on a finer mesh through Γ. A hybrid's is for the r²SCAN+rVV10 structure, as PBEsol's gap there plus the hybrid's change from it on a coarse mesh. The dielectric-dependent hybrid is PBE0 with its share of exact exchange set to 1 over PBEsol's mean optical permittivity there.", "definitions": "Permittivities are relative and at fixed strain, for one domain with classical ions at 0 K, and have no part from moving walls, hopping defects or carriers. a, b and c are the conventional axes of the ideal Ruddlesden–Popper structure, as this cell deforms them. Where it shears them, values along a, b and c are along the three perpendicular directions that lie nearest to them. A mean is a third of the trace. A numerical range is for every force constant being 0.1 eV/Å² stiffer or softer, and a permittivity is given as over a value where a direction that carries a dipole is too flat to resolve. The permittivity between two fields is the change in electric displacement over the change in field, each applied to the relaxed cell. An axis's soft mode is the lowest transverse vibration that gives at least a tenth of the ions' permittivity along it, or else the one that gives most. Where several give about a tenth, a slight change in the forces can change which that is. A negative frequency is an imaginary one. A polar distortion is one that allows a polarisation which the ions on their ideal sites wouldn't, and may be only a dopant's off-centring. Shifts are from the nearest ideal sites, less the anions' mean shift. Their polarisation has no part from the electrons, and includes that of the atoms that move around a dopant or vacancy, which isn't ferroelectricity. Space groups hold within 0.012 Å, and coordinations are Hoppe's effective ones. A cell's framework is the bonds of the cations on Ti's sites, up to 1.3 times each one's mean length. The cell counts as its phase while it keeps most of the ideal framework's bonds, gains few others, and keeps roughly its shape, so it may be tilted, distorted, or rebuilt around a dopant.", "known_errors": ["Against measurements, where the first method is judged by marks that were set beforehand. In these checks alone, a cell with any polar distortion counts as having a 1/ε of 0, since none of the measured crystals is ferroelectric.", "1/ε of titanates and KTaO₃ at room temperature, in r²SCAN+rVV10, PBEsol and the LDA: 5 values are off by a mean 46%, 61% and 32%, or with signs −43%, −61% and −12% (mark 20%). That misses. Scored again afterwards, with each polar cell's own permittivity: 5 values are off by a mean 36%, 42% and 32%, or with signs −33%, −41% and −12%.", "1/ε of rutile, titanates and BaZrO₃ under 50 K, in r²SCAN+rVV10, PBEsol and the LDA: 6 values are off by a mean 32%, 49% and 31%, or with signs −27%, −49% and −2.7% (mark 20%). That misses.", "1/ε between undoped oxides or their axes, in r²SCAN+rVV10, PBEsol and the LDA: 20 changes are off by 23%, 24% and 26% of their mean size (mark 50%); the sign is right in 20, 20 and 20 of 20 (mark 80%). That passes. Scored again afterwards, with each polar cell's own permittivity: 20 changes are off by 24%, 26% and 26% of their mean size; the sign is right in 20, 19 and 20 of 20.", "1/ε with doping or alloying, in rutile, perovskites and MgO, where Al in rutile has only a sign, in r²SCAN+rVV10, PBEsol and the LDA: 7 changes are off by 132%, 122% and 136% of their mean size (mark 50%); the sign is right in 8, 5 and 7 of 10 (mark 80%). That misses. Scored again afterwards, with each polar cell's own permittivity: 7 changes are off by 62%, 72% and 63% of their mean size; the sign is right in 8, 6 and 7 of 10.", "Whether a crystal, alloy or strained film is ferroelectric when cold, in r²SCAN+rVV10, PBEsol and the LDA: it's right in 17, 15 and 17 of 19 (mark 80%). That passes.", "SrTiO₃'s permittivity between ±1 MV/cm at room temperature, from a fit that is probably extrapolated, and which of two directions in rutile a field lowers more, in r²SCAN+rVV10, PBEsol and the LDA: 1 value is off by 39%, 54% and 17%, or with signs 39%, 54% and 17% (mark 30%); the sign is right in 1, 1 and 1 of 1 (mark 100%). That misses.", "Undoped oxides' soft modes at room temperature, in r²SCAN+rVV10, PBEsol and the LDA: 11 values are off by a mean 17%, 27% and 15%, or with signs −14%, −27% and −9% (mark 15%). That misses.", "Undoped oxides' lattice constants at room temperature, in r²SCAN+rVV10, PBEsol and the LDA: 12 values are off by a mean 0.2%, 0.3% and 1.2%, or with signs −0.2%, −0.3% and −1.2% (mark 0.5%). That passes.", "Undoped oxides' optical permittivity, which for the first method is PBEsol's on its structure, in r²SCAN+rVV10, PBEsol and the LDA: 7 values are off by a mean 15%, 16% and 15%, or with signs 15%, 16% and 15% (mark 10%). That misses.", "Undoped oxides' gaps, mostly optical ones, in HSE06, the dielectric-dependent hybrid, r²SCAN+rVV10, PBEsol and the LDA: 18 values are off by a mean 8%, 6%, 29%, 42% and 40%, or with signs −2.6%, 3.0%, −29%, −42% and −40% (mark 10%); 11 changes are off by 38%, 20%, 38%, 48% and 43% of their mean size (mark 50%); the sign is right in 10, 11, 10, 9 and 10 of 11 (mark 80%). That passes.", "A ferroelectric cell's permittivity is that of one frozen domain. So a dopant or strain that makes it more polar can lower it here, and yet raise it at room temperature, by bringing the Curie point nearer. No such permittivity has a check against measurements.", "A finer k-mesh moved a soft mode's force constant by up to 0.1 eV/Å² in rutile, anatase and SrTiO₃, which is about 3% of a permittivity of 100, and 30% of one of 1,000. Equivalent axes can differ by as much. Four cases were repeated whole on finer meshes, which moved their gaps by under 1%.", "In the first 63 repeats in Quantum ESPRESSO, with other potentials, PBEsol's 1/ε differed by a median 3%. Soft crystals differed more: KTaO₃'s permittivity was about 330 here and 2,500 there, and BaO's 109 and 75.", "A doped cell is one arrangement, and not an average over them. So the arrangement, and the cell's shape, can decide the sign of a change, and of a trend with the share.", "The learned potential slightly favours polar forms. Of the first 135 cells that were searched again from another seed, two ended lower, by 1 and 4 meV per formula unit. "], "doubts": ["Some of these results are doubtful; see the notes after them."], "static_permittivity_along_a_b_c": {"r²SCAN+rVV10": [57.7, 57.7, 29.3], "PBEsol": [74.8, 74.8, 31.4]}, "mean_static_permittivity": {"r²SCAN+rVV10": 48.2, "PBEsol": 60.3}, "principal_static_permittivities": {"r²SCAN+rVV10": [29.3, 57.5, 57.9], "PBEsol": [31.4, 67.9, 81.7]}, "optical_permittivity_along_a_b_c": {"PBEsol on the r²SCAN+rVV10 structure": [5.19, 5.19, 5.07], "PBEsol": [5.18, 5.18, 5.08]}, "along b (the most polarisable axis in PBEsol)": {"static_permittivity's_numerical_range": {"r²SCAN+rVV10": [55.1, 61.5], "PBEsol": [68.3, 89.2]}, "permittivity_between_fields_of_±1_MV_per_cm": {"r²SCAN+rVV10": 56.0, "PBEsol": 79.1}, "polarisation_gained_in_each_field_uC_per_cm2": {"r²SCAN+rVV10": [4.87, 4.87], "PBEsol": [5.84, 8.0]}, "energy_stored_in_each_field_J_per_cm3": {"r²SCAN+rVV10": [2.4, 2.4], "PBEsol": [2.8, 2.92]}}, "soft_mode_along_a_b_c_per_cm": {"r²SCAN+rVV10": [158, 158, 207], "PBEsol": [44, 44, 200]}, "its_share_of_the_ions'_permittivity": {"r²SCAN+rVV10": [0.19, 0.19, 0.11], "PBEsol": [0.14, 0.14, 0.11]}, "the_cell's_lowest_and_highest_optical_vibration_per_cm": {"PBEsol": [44, 833]}, "gap_eV": {"r²SCAN+rVV10": 2.39, "PBEsol": 1.99, "HSE06": 3.53, "dielectric-dependent hybrid": 3.75}, "dielectric-dependent_hybrid's_share_of_exact_exchange": 0.194, "space_group": {"r²SCAN+rVV10": "Amm2, barely polar", "PBEsol": "Pm, with a polar distortion", "LDA": "Pm, barely polar"}, "a_b_c_A": {"r²SCAN+rVV10": [3.856, 3.856, 20.232], "PBEsol": [3.854, 3.854, 20.156]}, "angles_deg": {"r²SCAN+rVV10": [90.0, 90.0, 90.1], "PBEsol": [90.0, 90.0, 90.1]}, "volume_per_formula_unit_A3": {"r²SCAN+rVV10": 150.45, "PBEsol": 149.71}, "mean_polar_shift_of_Ti_along_a_b_c_A": {"r²SCAN+rVV10": [0.0, 0.0, 0.003], "PBEsol": [0.002, 0.002, 0.005]}, "polarisation_of_the_ions'_shifts_by_formal_charges_uC_per_cm2": {"r²SCAN+rVV10": 0.3, "PBEsol": 1.1}, "mean_angle_at_the_anions_that_join_octahedra_deg": {"r²SCAN+rVV10": 179.0, "PBEsol": 178.1}, "saddles_that_it_left": {"PBEsol": ["Amm2, with a vibration of 30i per cm, for a gain of 0.24 meV per formula unit"]}, "what_explains_them_in_r²SCAN+rVV10": {"by_element": {"La": {"mean_bond_A": 2.594, "shortest_bond_A": 2.385, "coordination": 8.4, "largest_shift_A": 0.02, "mean_PBEsol_born_charge_along_a_b_c_e": [3.91, 3.91, 4.84]}, "Sr": {"mean_bond_A": 2.679, "shortest_bond_A": 2.446, "coordination": 10.0, "largest_shift_A": 0.05, "mean_PBEsol_born_charge_along_a_b_c_e": [2.46, 2.46, 2.62]}, "Ti": {"mean_bond_A": 1.943, "shortest_bond_A": 1.888, "coordination": 5.8, "largest_shift_A": 0.07, "mean_PBEsol_born_charge_along_a_b_c_e": [6.54, 6.54, 5.59]}, "Al": {"mean_bond_A": 1.918, "shortest_bond_A": 1.906, "coordination": 6.0, "largest_shift_A": 0.04, "mean_PBEsol_born_charge_along_a_b_c_e": [3.84, 3.84, 3.42]}, "O": {"largest_shift_A": 0.17, "mean_PBEsol_born_charge_along_a_b_c_e": [-2.83, -2.83, -2.72]}}, "framework's_bonds": {"ideal": 24, "lost": 0, "new": 0}, "valence_edge": {"over_the_mean_potential_at_the_oxygen_cores_eV": 121.93, "elements'_shares": {"O": 0.97}}, "conduction_edge": {"over_the_mean_potential_at_the_oxygen_cores_eV": 124.33, "elements'_shares": {"Ti": 0.95}}}, "changes": {"from": "Ruddlesden–Popper Sr₃Ti₂O₇, stress-free", "1000 over the mean static permittivity": {"r²SCAN+rVV10": 10.8, "PBEsol": 9.4, "methods_agree_on_the_sign": "yes"}, "the permittivity between fields of ±1 MV/cm along the most polarisable axis": {"r²SCAN+rVV10": -57.0, "PBEsol": -56.9, "methods_agree_on_the_sign": "yes"}, "the gap, in eV": {"r²SCAN+rVV10": 0.04, "PBEsol": 0.07, "HSE06": 0.06, "dielectric-dependent hybrid": 0.14, "methods_agree_on_the_sign": "yes"}}, "r²SCAN+rVV10_structure": {"cell_A": [[3.854, 3.854, 0.0], [3.859, -3.859, 0.0], [-1.927, -1.927, -10.116]], "fractional_positions": {"La": "0.1826 0.5000 0.3653", "Sr": "0.0013 0.5000 0.0026; 0.6830 0.0000 0.3661; 0.3158 0.0000 0.6315; 0.5024 0.0000 0.0048; 0.8144 0.5000 0.6288", "Ti": "0.4078 0.5000 0.8156; 0.0951 0.0000 0.1903; 0.9008 0.0000 0.8017", "Al": "0.5975 0.5000 0.1950", "O": "0.1543 0.2506 0.8072; 0.1543 0.7494 0.8072; 0.3005 0.5000 0.6010; 0.3474 0.2557 0.1944; 0.6529 0.2506 0.8072; 0.1949 0.0000 0.3897; 0.8061 0.0000 0.6123; 0.0000 0.0000 0.0001; 0.3474 0.7443 0.1944; 0.6529 0.7494 0.8072; 0.8470 0.7443 0.1944; 0.8470 0.2557 0.1944; 0.6935 0.5000 0.3870; 0.5011 0.5000 0.0022"}}, "notes_on_the_results": {"doubts": ["In the LDA a vibration that carries a dipole is so soft that the static permittivity along b (the most polarisable axis in PBEsol) is uncertain by more than 20%.", "The cell has a polar distortion in PBEsol and the LDA but not in r²SCAN+rVV10, so their static permittivities may lie on opposite sides of a polar instability.", "In PBEsol a field of 1 MV/cm seems to switch the cell to another polarisation or form, which may even lie slightly lower, so the permittivity between the fields includes that jump, and may not be reversible.", "In PBEsol the cell is polar, so its permittivity may be a frozen ferroelectric's, and far from that at room temperature.", "In the LDA a vibration is so flat that the space group, and the directions of any tilts or polarisation, aren't settled."]}, "run_times": ["a search with the learned potential PET-MAD (24 atoms): 110 s on 16 vCPUs (AMD EPYC).", "a search with the learned potential PET-MAD (24 atoms): 125 s on 32 vCPUs (Intel Xeon).", "PBEsol relaxation in VASP, 8 runs (24 atoms): 229 to 628 s each on 16 vCPUs (AMD EPYC, Intel Xeon).", "PBEsol forces on displaced atoms in VASP, 12 runs (24 atoms): 670 to 1,466 s each on 16 vCPUs (AMD EPYC, Intel Xeon).", "r²SCAN+rVV10 relaxation in VASP (24 atoms): 1,569 s on 16 vCPUs (Intel Xeon).", "PBEsol permittivity and Born charges by perturbation theory in VASP, 2 runs (24 atoms): 1,200 to 1,426 s each on 16 vCPUs (AMD EPYC, Intel Xeon).", "r²SCAN+rVV10 forces on displaced atoms in VASP, 5 runs (24 atoms): 728 to 1,025 s each on 16 vCPUs (AMD EPYC, Intel Xeon).", "r²SCAN+rVV10 relaxation under constant forces in VASP (24 atoms): 2,153 s on 16 vCPUs (AMD EPYC).", "r²SCAN+rVV10 levels on a fine mesh in VASP (24 atoms): 342 s on 16 vCPUs (AMD EPYC).", "PBEsol relaxation under constant forces in VASP, 2 runs (24 atoms): 366 to 1,218 s each on 16 vCPUs (AMD EPYC).", "PBEsol levels on a fine mesh in VASP, 2 runs (24 atoms): 124 to 245 s each on 16 vCPUs (AMD EPYC, Intel Xeon).", "LDA relaxation in VASP (24 atoms): 512 s on 16 vCPUs (AMD EPYC).", "LDA forces on displaced atoms in VASP, 2 runs (24 atoms): 486 to 1,149 s each on 16 vCPUs (AMD EPYC, Intel Xeon).", "LDA permittivity and Born charges by perturbation theory in VASP (24 atoms): 1,318 s on 16 vCPUs (AMD EPYC).", "LDA relaxation under constant forces in VASP, 2 runs (24 atoms): 351 to 469 s each on 16 vCPUs (AMD EPYC).", "LDA levels on a fine mesh in VASP (24 atoms): 270 s on 16 vCPUs (AMD EPYC).", "HSE06 single point in VASP (24 atoms): 680 s on 32 vCPUs (AMD EPYC).", "dielectric-dependent hybrid single point in VASP (24 atoms): 630 s on 32 vCPUs (Intel Xeon)."]}